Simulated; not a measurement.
{"formula": "YIn2AlSe6", "space_group": "C2/c", "property": "band gap", "method": {"name": "HSE06, without phonons or spin–orbit coupling, but for the values that name the coupling", "program": "dft", "known_error": "In our tests on 150 semiconductors to which it gave 1 to 4 eV, HSE06 missed the measured gap by 0.3 eV on average, and was up to about 1 eV too narrow in ionic ones."}, "notes": ["Coordinates of k are in the reciprocal axes of the conventional cell."], "caution": "The crystal's structure or ground state is in some doubt; see the notes after the results.", "structure": {"cell": {"a": 12.682, "b": 13.592, "c": 6.95, "beta": 111.09}, "sites": [["Y", "4e", 0, 0.0944, 0.25], ["In", "8f", 0.112, 0.4113, 0.1499], ["Al", "4e", 0, 0.8308, 0.25], ["Se", "8f", 0.1271, 0.2263, 0.079], ["Se", "8f", 0.1326, 0.0646, 0.6712], ["Se", "8f", 0.1212, 0.4091, 0.5345]], "relaxed_in": "r²SCAN+rVV10", "starting_structure": "a calculated one from the Alexandria database"}, "values": {"band_gap_eV": 2.09, "gap_type": "indirect", "valence_top_at": "Γ", "conduction_bottom_at": "zone-boundary point k = (0, 1, 0)", "least_direct_gap_eV": 2.17, "least_direct_gap_at": "Γ", "band_gap_with_spin_orbit_eV": 2.06}, "ground_state": {"method": "r²SCAN+rVV10", "program": "dft", "energy_above_hull_meV_per_atom": 77, "band_gap_eV": 1.58, "magnetic_order": "none"}, "notes_on_the_results": {"notes": ["The gap with spin–orbit coupling is HSE06's, less the 0.03 eV that the coupling takes from the gap in r²SCAN on this structure.", "The remaining notes are on the crystal's structure and ground state.", "The crystal's strongest bonds, judged by their lengths, formed layers before its relaxation, and now form a three-dimensional network."]}, "run_times": {"this_property": ["HSE06 single point with band energies (20 atoms, 24 k-points, bands at 4 k-points): 35 s on 32 vCPUs (AMD EPYC).", "r²SCAN single point (20 atoms, 24 k-points): 16 s on 4 vCPUs (AMD EPYC).", "r²SCAN single point (20 atoms, 75 k-points): 10 s on 16 vCPUs (AMD EPYC).", "r²SCAN single point with band energies, 2 runs (20 atoms, 24 k-points): 15 s (bands at 21 k-points) and 26 s (bands at 61 k-points) on 16 vCPUs (AMD EPYC).", "r²SCAN+SOC single point with band energies (20 atoms, 24 k-points, with a search for the band edges over many further k-points): 30 s on 16 vCPUs (AMD EPYC).", "Together these used 41 vCPU-minutes.", "Of these, the runs added for a study of the band edges with spin–orbit coupling (methods run: r²SCAN, r²SCAN+SOC) used 23 vCPU-minutes.", "A calculation may also rest on runs that weren't added for it."]}}